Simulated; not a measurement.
{"guest": "B", "face": "Ta(110)", "about": "B on the face and between the atoms under it. That bears on whether it gathers at the face of a growing film of Ta, or is buried in it.", "coverage": "1 B atom in the cell, or 1.6 on each nm²", "method": "Plane-wave PAW DFT in VASP 6.6.1, with its usual datasets at 450 eV. rev-vdW-DF2 made the structures, from the proposals of the learned potential PET-MAD. RPBE, BEEF-vdW and r²SCAN+rVV10 are single points on those, with all lengths scaled to each one's own lattice. The face is an ideal one, in a small cell with no other defect, and energies are electronic unless they say otherwise. The slab is Ta48, 11.6 Å thick with its lowest 16 atoms held, in a cell of 0.62 nm² by 25.2 Å. Its k-mesh is 3×3 for structures and 4×4 shifted for energies, which are extrapolated from a Gaussian smearing of 0.2 eV, and have a dipole correction. The slab's runs have no spin, and each state was tested for a magnet from one start in rev-vdW-DF2. Against rev-vdW-DF2's, lengths are +1.2% in RPBE, +0.7% in BEEF-vdW, +0.1% in r²SCAN+rVV10. A depth is measured from the surface that a ball of radius 4 Å traces as it rolls over the film's nuclei. An atom is on the face where that is negative, shallow down to 2.15 Å, and deep from there to 4.3 Å.", "search": "PET-MAD relaxed 58 starts of the atom, on the face and under it, and found 5 minima that leave the other atoms on their sites. DFT relaxed the lowest few of each zone. A zone's state is the lowest that ended there. Any structure in which whole planes of the film had slid was set aside, even if lower, since these values are for the unfaulted film. PET-MAD then tried 10 bands between near minima, and 48 pushes of the atom. A top is the highest saddle that DFT converged on the lowest route that was found between two states, and was followed down on both sides. A route may begin at any site on the face whose depth is less than −0.8 Å, since moves along the face are taken to be easier. A lower state or route may exist, and a hop this near the face needn't have the bulk's barrier. Last, as a test, each buried state with a film atom over 0.6 Å off its clean site was shaken at random, by about 0.08 Å an atom, and relaxed again. One such shake can miss an unstable state.", "known_errors": ["Our check against measurements, mostly quoted ones, had only lone atoms in pure metals, with no halogen and only two on a lattice site. It added the interstitials' zero-point energies. For the deepest H's energy against the enthalpy of solution in the bulk, in 14 cases (H), rev-vdW-DF2 was off by a mean 0.11 eV (24% of their mean size), and by 21% in the changes between them, which met our mark. The first figure is 42% in RPBE, 52% in BEEF-vdW and 23% in r²SCAN+rVV10. For the face's state against the deepest, beside the enthalpy of segregation, in 15 cases (C, S, Si and H), rev-vdW-DF2 was off by a mean 0.29 eV (23% of their mean size), and by 56% in the changes between them, which missed our mark. The first figure is 25% in RPBE, 25% in BEEF-vdW and 30% in r²SCAN+rVV10. Those on a lattice site were off by 0.70 eV (50%) and 0.75 eV (79%), against measurements that we had marked beforehand as weak.", "For the barriers against measured ones, most of which are of diffusion in the bulk and were set beside the inner hop's, in 15 cases (C, H, N and O), rev-vdW-DF2 was off by a mean 0.24 eV (18% of their mean size), and by 34% in the changes between them, which missed our mark. The first figure is 17% in RPBE, 19% in BEEF-vdW and 19% in r²SCAN+rVV10.", "In random samples, the differences between a case's states and tops moved by a mean 0.01 eV (1% of their mean size) and at most 0.10 eV, in 174 cases, with two more k-points each way in rev-vdW-DF2. Lone atoms' formation energies then moved by a mean 0.01 eV (1% of their mean size) and at most 0.14 eV, in 171 cases. The Bader charges' grid wasn't tested.", "Our DFT code, a second code with its own datasets, differed on the energies between states and tops by a mean 0.02 eV (1% of their mean size) and at most 0.14 eV, in 122 cases, and in r²SCAN+rVV10 by a mean 0.02 eV (1% of their mean size) and at most 0.15 eV, in 122 cases. It didn't repeat the formation energies.", "On lattice sites, a larger slab moved those differences in rev-vdW-DF2 by a mean 0.11 eV (13% of their mean size) and at most 0.53 eV, in 18 cases, and the formation energies by a mean 0.09 eV (5% of their mean size) and at most 0.59 eV, in 20 cases.", "Between the atoms, a larger slab moved those differences in rev-vdW-DF2 by a mean 0.08 eV (4% of their mean size) and at most 0.37 eV, in 9 cases, and the formation energies by a mean 0.05 eV (4% of their mean size) and at most 0.20 eV, in 9 cases.", "With three times the starts, on the same potential, 1 of 119 states and 1 of 15 tops were new or over 0.05 eV lower."], "states": {"on the face": {"formation_energy_eV": {"from": "BH3 less 3/2 H2, in the gas", "rev-vdW-DF2": -1.07, "RPBE": -0.98, "BEEF-vdW": -0.97, "r²SCAN+rVV10": -1.23, "range": "0.26 eV, 24% of their mean size", "signs": "agree"}, "in_rev-vdW-DF2": {"depth_Å": -1.34, "height_over_the_clean_face's_outermost_atoms_Å": 0.81, "nearest_neighbours_Å": {"Ta": [2.14, 2.14, 2.36, 2.36]}, "bader_charge_e": -1.11, "largest_move_of_a_film_atom_Å": 0.32, "strain_energy_of_the_film_without_its_guests_on_the_structures_mesh_eV": 0.55, "wavenumbers_cm-1": "350 400 717", "it_and_its_neighbours_Å": "B 0.00 0.00 0.81; Ta -1.61 1.14 -0.01; Ta 1.61 -1.14 -0.02; Ta 1.29 1.83 0.05; Ta -1.29 -1.83 0.05"}}, "shallow": {"formation_energy_eV": {"from": "BH3 less 3/2 H2, in the gas", "rev-vdW-DF2": -1.14, "RPBE": -1.01, "BEEF-vdW": -1.03, "r²SCAN+rVV10": -1.29, "range": "0.28 eV, 25% of their mean size", "signs": "agree"}, "energy_over_that_on_the_face_eV": {"rev-vdW-DF2": -0.07, "RPBE": -0.03, "BEEF-vdW": -0.06, "r²SCAN+rVV10": -0.06, "range": "0.04 eV, of values near zero", "signs": "too near zero to tell"}, "in_rev-vdW-DF2": {"depth_Å": 0.7, "height_over_the_clean_face's_outermost_atoms_Å": -0.9, "nearest_neighbours_Å": {"Ta": [2.09, 2.16, 2.24, 2.24, 2.28, 2.28]}, "bader_charge_e": -1.45, "largest_move_of_a_film_atom_Å": 0.73, "strain_energy_of_the_film_without_its_guests_on_the_structures_mesh_eV": 1.39, "wavenumbers_cm-1": "575 578 789", "it_and_its_neighbours_Å": "B 0.00 0.00 -0.90; Ta 0.87 1.23 0.55; Ta -0.86 -1.21 -2.46; Ta 0.55 -1.98 0.01; Ta -2.05 -0.14 0.01; Ta 1.91 -0.05 -2.15; Ta -0.68 1.78 -2.15"}}, "deep": {"formation_energy_eV": {"from": "BH3 less 3/2 H2, in the gas", "rev-vdW-DF2": -0.96, "RPBE": -0.82, "BEEF-vdW": -0.84, "r²SCAN+rVV10": -1.04, "range": "0.22 eV, 24% of their mean size", "signs": "agree"}, "energy_over_that_on_the_face_eV": {"rev-vdW-DF2": 0.11, "RPBE": 0.16, "BEEF-vdW": 0.13, "r²SCAN+rVV10": 0.19, "range": "0.08 eV, 54% of their mean size", "signs": "agree"}, "in_rev-vdW-DF2": {"depth_Å": 3.17, "height_over_the_clean_face's_outermost_atoms_Å": -3.37, "nearest_neighbours_Å": {"Ta": [2.11, 2.12, 2.25, 2.25, 2.28, 2.28]}, "bader_charge_e": -1.49, "largest_move_of_a_film_atom_Å": 0.56, "strain_energy_of_the_film_without_its_guests_on_the_structures_mesh_eV": 1.35, "wavenumbers_cm-1": "574 584 815", "it_and_its_neighbours_Å": "B 0.00 0.00 -3.37; Ta 0.88 1.24 -4.83; Ta -0.84 -1.19 -1.84; Ta -1.95 0.02 -4.50; Ta 0.67 -1.83 -4.50; Ta -0.67 1.82 -2.19; Ta 1.94 -0.03 -2.19"}}}, "barriers": {"rates": "By transition-state theory for one atom, at kT/h over the highest in free energy of the top and the two states, with no tunnelling or count of equivalent paths. Only that atom vibrates, harmonically and as in rev-vdW-DF2, with modes under 50 cm⁻¹ raised to that. At a top it has the two modes across its own motion.", "°C": [200, 300, 400], "from the face to the shallow state": {"route": "PET-MAD's route has 1 saddle.", "inward": {"barrier_eV": {"rev-vdW-DF2": 0.97, "RPBE": 0.99, "BEEF-vdW": 1.01, "r²SCAN+rVV10": 1.01, "range": "0.04 eV, 4% of their mean size"}, "rev-vdW-DF2_zero_point_change_to_the_top_eV": -0.01, "rev-vdW-DF2_prefactor_at_300_°C_per_s": "5.9e+12", "log10_rate_constant_per_s": {"rev-vdW-DF2": [2.6, 4.4, 5.6], "RPBE": [2.3, 4.2, 5.5], "BEEF-vdW": [2.1, 4.0, 5.3], "r²SCAN+rVV10": [2.1, 4.0, 5.3], "range": [0.5, 0.4, 0.3]}}, "outward": {"barrier_eV": {"rev-vdW-DF2": 1.03, "RPBE": 1.03, "BEEF-vdW": 1.07, "r²SCAN+rVV10": 1.07, "range": "0.04 eV, 4% of their mean size"}, "rev-vdW-DF2_zero_point_change_to_the_top_eV": -0.04, "rev-vdW-DF2_prefactor_at_300_°C_per_s": "9.7e+12", "log10_rate_constant_per_s": {"rev-vdW-DF2": [2.4, 4.3, 5.6], "RPBE": [2.5, 4.3, 5.7], "BEEF-vdW": [2.0, 3.9, 5.3], "r²SCAN+rVV10": [2.0, 3.9, 5.3], "range": [0.5, 0.4, 0.4]}}, "top_in_rev-vdW-DF2": {"depth_Å": -0.12, "height_over_the_clean_face's_outermost_atoms_Å": -0.31, "nearest_neighbours_Å": {"Ta": [2.12, 2.13, 2.13, 2.2]}, "bader_charge_e": -1.18, "largest_move_of_a_film_atom_Å": 0.43, "strain_energy_of_the_film_without_its_guests_on_the_structures_mesh_eV": 1.2, "wavenumbers_cm-1": "591 648", "it_and_its_neighbours_Å": "B 0.00 0.00 -0.31; Ta 1.19 1.69 0.17; Ta 1.13 -1.74 0.13; Ta -2.02 0.49 0.12; Ta -0.42 -0.60 -2.38"}, "minima_on_its_two_sides_in_rev-vdW-DF2": {"outer": {"is": "on the face", "depth_Å": -1.31, "eV_against_the_top_on_the_structures_mesh": -1.02}, "inner": {"is": "shallow", "depth_Å": 0.71, "eV_against_the_top_on_the_structures_mesh": -1.05}}}, "from the shallow state to the deep state": {"route": "PET-MAD's route has 2 saddles, of which DFT tried the highest 2. DFT tried the tops of 2 routes.", "inward": {"barrier_eV": {"rev-vdW-DF2": 1.53, "RPBE": 1.53, "BEEF-vdW": 1.55, "r²SCAN+rVV10": 1.63, "range": "0.10 eV, 6% of their mean size"}, "rev-vdW-DF2_zero_point_change_to_the_top_eV": -0.03, "rev-vdW-DF2_prefactor_at_300_°C_per_s": "8.9e+12", "log10_rate_constant_per_s": {"rev-vdW-DF2": [-3.1, -0.2, 1.8], "RPBE": [-3.0, -0.2, 1.8], "BEEF-vdW": [-3.2, -0.4, 1.6], "r²SCAN+rVV10": [-4.1, -1.1, 1.1], "range": [1.1, 0.9, 0.7]}}, "outward": {"barrier_eV": {"rev-vdW-DF2": 1.36, "RPBE": 1.34, "BEEF-vdW": 1.36, "r²SCAN+rVV10": 1.37, "range": "0.03 eV, 2% of their mean size"}, "rev-vdW-DF2_zero_point_change_to_the_top_eV": -0.04, "rev-vdW-DF2_prefactor_at_300_°C_per_s": "9.0e+12", "log10_rate_constant_per_s": {"rev-vdW-DF2": [-1.1, 1.4, 3.1], "RPBE": [-0.9, 1.5, 3.3], "BEEF-vdW": [-1.2, 1.3, 3.1], "r²SCAN+rVV10": [-1.3, 1.2, 3.0], "range": [0.4, 0.3, 0.3]}}, "top_in_rev-vdW-DF2": {"depth_Å": 1.59, "height_over_the_clean_face's_outermost_atoms_Å": -1.69, "nearest_neighbours_Å": {"Ta": [2.12, 2.12, 2.13, 2.21, 2.58]}, "bader_charge_e": -1.29, "largest_move_of_a_film_atom_Å": 0.49, "strain_energy_of_the_film_without_its_guests_on_the_structures_mesh_eV": 2.11, "wavenumbers_cm-1": "625 775", "it_and_its_neighbours_Å": "B 0.00 0.00 -1.69; Ta -1.42 1.47 -2.22; Ta 1.86 -0.85 -2.22; Ta 0.36 0.51 0.35; Ta -1.21 -1.71 -2.39; Ta 1.47 2.07 -2.14"}, "minima_on_its_two_sides_in_rev-vdW-DF2": {"outer": {"is": "shallow", "depth_Å": 0.71, "eV_against_the_top_on_the_structures_mesh": -1.58}, "inner": {"is": "shallow", "depth_Å": 2.13, "eV_against_the_top_on_the_structures_mesh": -0.83}}}}, "run_times": ["rev-vdW-DF2 single points on a crystal at several volumes in VASP (1 atoms): 398 s on 16 vCPUs (AMD EPYC).", "RPBE single points on a crystal at several volumes in VASP (1 atoms): 25 s on 16 vCPUs (AMD EPYC).", "BEEF-vdW single points on a crystal at several volumes in VASP (1 atoms): 386 s on 16 vCPUs (AMD EPYC).", "r²SCAN+rVV10 single points on a crystal at several volumes in VASP (1 atoms): 97 s on 16 vCPUs (AMD EPYC).", "a search with the learned potential PET-MAD, 6 runs (48 to 49 atoms): 13 to 950 s each on 16 vCPUs (AMD EPYC, Intel Xeon).", "rev-vdW-DF2 relaxation of a slab in VASP, with the learned potential PET-MAD choosing the steps, 8 runs (48 to 49 atoms): 538 to 1,376 s each on 16 vCPUs (AMD EPYC, Intel Xeon).", "rev-vdW-DF2 single point on a slab in VASP, with Bader's charges by critic2, 6 runs (48 to 49 atoms): 432 to 703 s each on 16 vCPUs (AMD EPYC, Intel Xeon).", "RPBE, BEEF-vdW and r²SCAN+rVV10 single points on a slab in VASP, 6 runs (48 to 49 atoms): 1,486 to 2,974 s each on 16 vCPUs (AMD EPYC, Intel Xeon).", "rev-vdW-DF2 test for spin in VASP (48 atoms): 1,242 s on 16 vCPUs (AMD EPYC).", "rev-vdW-DF2 test for spin, force constants of a guest, and single point without it in VASP, 5 runs (49 atoms): 1,883 to 3,494 s each on 16 vCPUs (AMD EPYC, Intel Xeon).", "rev-vdW-DF2 search for a saddle in VASP, with the learned potential PET-MAD choosing the steps, 4 runs (49 atoms): 1,398 to 1,888 s each on 16 vCPUs (AMD EPYC, Intel Xeon).", "rev-vdW-DF2 relaxations from a saddle's two sides in VASP, with the learned potential PET-MAD choosing the steps, 2 runs (49 atoms): 2,393 to 3,023 s each on 16 vCPUs (AMD EPYC, Intel Xeon).", "rev-vdW-DF2 relaxation of a molecule, and its single points in four functionals, in VASP, 2 runs (2 to 4 atoms): 132 to 462 s each on 16 vCPUs (AMD EPYC)."]}